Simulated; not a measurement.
{"formula": "Pt3CuB", "space_group": "C2/m", "property": "electric field gradients and quadrupole couplings", "method": {"name": "r²SCAN", "program": "dft", "known_error": "These runs use's own PAW data, which differ from the ground state's."}, "notes": ["The gradients are for atoms at rest. Vzz is the tensor's principal value of largest size. A coupling is the size of eQVzz/h, for the isotope's tabulated quadrupole moment Q (Stone, IAEA, INDC(NDS)-0833, 2021). A site's number counts its element's sites in the structure's order.", "Spin–orbit coupling is left out, which can move the gradients at and beside Pt. In our tests it moved some heavy elements' by next to nothing, and Bi's in Bi₂Se₃ by over half."], "caution": "Some of these results are doubtful; see the notes after them.", "structure": {"cell": {"a": 9.496, "b": 5.526, "c": 5.516, "beta": 106.94}, "sites": [["Pt", "4i", 0.0435, 0, 0.2691], ["Pt", "8j", 0.2065, 0.2486, 0.7269], ["Cu", "4i", 0.4508, 0, 0.6943], ["B", "4i", 0.169, 0, 0.0009]], "relaxed_in": "r²SCAN", "starting_structure": "a calculated one from the Open Quantum Materials Database"}, "values": {"sites": {"Pt1": {"Vzz_1e21_V_per_m2": -9.06, "asymmetry": 0.07, "Vzz_axis": "along a"}, "Pt2": {"Vzz_1e21_V_per_m2": -10.2, "asymmetry": 0.32, "Vzz_axis": "at 39° to its shortest bond (to B)"}, "Cu": {"Vzz_1e21_V_per_m2": 2.16, "asymmetry": 0.18, "isotope": "63Cu", "quadrupole_coupling_size_MHz": 11.5, "highest_NQR_line_MHz": 5.77}, "B": {"Vzz_1e21_V_per_m2": -0.35, "asymmetry": 0.19, "isotope": "11B", "quadrupole_coupling_size_MHz": 0.341, "highest_NQR_line_MHz": 0.171}}}, "ground_state": {"method": "r²SCAN", "program": "dft", "energy_above_hull_meV_per_atom": 2, "magnetic_order": "none"}, "notes_on_the_results": {"notes": ["By Löwdin's projections in the DFT code, Pt1's d orbitals hold 8.93 electrons, and dxy + dx²−y² − (dxz + dyz)/2 − dz² is +0.17, with z along the axis of Vzz; Pt2's d orbitals hold 8.95 electrons, and dxy + dx²−y² − (dxz + dyz)/2 − dz² is +0.17, with z along the axis of Vzz. These counts move charge from anions to cations, so they compare only between sites with like neighbours, and to about 0.03 electron. A positive imbalance makes Vzz more positive, but uneven p orbitals, which aren't counted, often outweigh it.", "The gradient at Pt1 and Pt2 is what is left of large parts that cancel.", "At Cu and B, a coarser mesh of k-points may change the gradient by up to a quarter, or by 0.04 × 10²¹ V/m² where it is small.", "We haven't compared a gradient at Pt1 and Pt2 with measurement, so the known error doesn't cover it."]}, "run_times": {"this_property": ["r²SCAN single point with electric field gradients (10 atoms, 2,835 k-points): 82 s on 16 vCPUs (Intel Xeon).", "r²SCAN single point with electric field gradients on a coarser k-mesh as a check (10 atoms, 1,440 k-points): 2.9 min on 4 vCPUs (Intel Xeon).", "r²SCAN single point (10 atoms, 648 k-points): 21 s on 16 vCPUs (AMD EPYC).", "Together these used 39 vCPU-minutes."]}}